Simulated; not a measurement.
{"formula": "Sc(NH3)Br3", "space_group": "P-1", "property": "surface energy and band edges", "of": {"face": "(0 1 0)", "termination": "Br, with Br at 0.35 Å and H at 0.46 Å beneath it as cut"}, "method": {"name": "r²SCAN+rVV10 on a slab, with HSE06 for the band edges that are marked so", "program": "dft", "known_error": "In our tests on ten faces, ionisation energies were on average 0.4 eV off in HSE06 and 0.8 in r²SCAN, and up to 1.1 and 1.7 too low (MgO), and seven faces' affinities 0.3 and 0.4 eV off on average, and up to 0.9 and 1.2; the surface energy is untested."}, "notes": ["Layers, chains or molecules can stay where the learned potential left them, with forces under the limit, so the outer atoms' moves are unsure.", "The cut breaks 2.9 Sc–Br (2.66 Å) bonds per nm², besides 2.9 H–Br (2.50 Å) contacts, for the two new faces together.", "The slab is bare and stoichiometric. A learned potential (PET-OMat) chose its cut and starting positions, from which r²SCAN+rVV10 relaxed it, with its middle held. A reconstruction may have been missed.", "The remaining notes are on the crystal's structure and ground state.", "The gap in r²SCAN+rVV10 is typically 20 to 30% too narrow, by our tests."], "caution": "Some of these results are doubtful; see the notes after them.", "structure": {"cell": {"a": 7.326, "b": 9.465, "c": 9.513, "alpha": 73.16, "beta": 77.44, "gamma": 79.06}, "sites": [["Sc", "2i", 0.0772, 0.1958, 0.4417], ["Sc", "2i", 0.4002, 0.3083, 0.0535], ["N", "2i", 0.2627, 0.2912, 0.5396], ["N", "2i", 0.3142, 0.794, 0.0412], ["H", "2i", 0.2057, 0.7702, 0.0044], ["H", "2i", 0.2331, 0.2671, 0.6535], ["H", "2i", 0.2498, 0.405, 0.5028], ["H", "2i", 0.2863, 0.7586, 0.1551], ["H", "2i", 0.3012, 0.9078, 0.0158], ["H", "2i", 0.4026, 0.254, 0.5135], ["Br", "2i", 0.0853, 0.4276, 0.2049], ["Br", "2i", 0.0973, 0.9586, 0.6728], ["Br", "2i", 0.2295, 0.6797, 0.4334], ["Br", "2i", 0.2245, 0.1845, 0.928], ["Br", "2i", 0.4051, 0.0799, 0.2937], ["Br", "2i", 0.4108, 0.5487, 0.8262]], "relaxed_in": "r²SCAN+rVV10", "starting_structure": "a measured one from the Crystallography Open Database", "slab": {"atoms": 96, "thickness_A": 26.9, "surface_cell": {"a": 7.33, "b": 9.51, "gamma": 102.6}}}, "values": {"surface_energy_J_per_m2": 0.28, "ionisation_energy_eV": 7.46, "electron_affinity_eV": 4.11, "ionisation_energy_hse06_eV": 7.95, "electron_affinity_hse06_eV": 3.65, "gap_at_face_eV": 3.35, "tensile_surface_stress_averaged_over_directions_N_per_m": 0.1, "outer_atoms_move_out_from_slab_middle_A": {"Br": 0.73}}, "ground_state": {"method": "r²SCAN+rVV10", "program": "dft", "energy_above_hull_meV_per_atom": 0, "magnetic_order": "none"}, "notes_on_the_results": {"notes": ["Relaxing moves Br atoms by up to 3.6 Å, so the values are of a face that has rearranged, and may no longer end as it was cut.", "Another cut of this face gives 0.26 J/m²."]}, "run_times": {"this_property": ["The learned potential PET-OMat, first guess at the structure, which DFT may not use (32 atoms): 16 s on 4 vCPUs (AMD EPYC).", "The learned potential PET-OMat, screening and relaxations of candidate slabs, 3 runs (at most 128 atoms): from 4.3 min (1 face) to 17 min (13 faces) on 16 vCPUs (AMD EPYC), summing to 26 min.", "r²SCAN+rVV10 relaxation in a fixed cell, 8 runs (cell with vacuum): from 42 s (64 atoms, 6 k-points, 8 steps) to 2.4 min (96 atoms, 6 k-points, 20 steps) on 16 vCPUs (AMD EPYC), summing to 9.6 min.", "r²SCAN+rVV10 single point, 15 runs: from 8 s (32 atoms, 24 k-points) to 34 s (96 atoms, 6 k-points, cell with vacuum) on 16 vCPUs (AMD EPYC), summing to 5.1 min.", "r²SCAN+rVV10 single point with band energies, 5 runs: from 8 s (32 atoms, 12 k-points, bands at 1 k-point) to 64 s (96 atoms, 9 k-points, bands at 17 k-points, cell with vacuum) on 16 vCPUs (AMD EPYC), summing to 3.9 min.", "r²SCAN+rVV10 single point with band energies (32 atoms, 8 k-points, bands at 1 k-point): 14 s on 4 vCPUs (AMD EPYC).", "HSE06 single point with band energies (32 atoms, 8 k-points, bands at 2 k-points): 21 s on 16 vCPUs (Intel Xeon).", "HSE06 single point, 4 runs (64 atoms, 4 k-points, cell with vacuum): 68 to 95 s each on 16 vCPUs (AMD EPYC), summing to 5.2 min.", "Together these used 13 vCPU-hours.", "These runs were for 4 cuts of its faces together."]}}